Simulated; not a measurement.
{"formula": "PrNiIn4", "space_group": "Cmcm", "property": "vacancy", "of": {"defect": "Ni vacancy", "charge": 0}, "method": {"name": "r²SCAN supercell, relaxed in a fixed cell", "program": "our DFT code", "known_error": "In 25 pure metals the vacancy's energy was 0.3 eV from the measured one on average and up to 1.1 eV off; no alloy or metallic compound was checked, and of magnetic compounds only two oxides, whose O vacancies were 0.3 and 0.9 eV too high."}, "notes": ["It is in a supercell of 48 atoms that repeats every 10.8 Å.", "The 4f electrons of Pr are held in the core, so their moments are left out, and their number can't change beside a vacancy.", "In the compound the chemical potential of Ni is at most its element's, and wherever it is lower, the vacancy costs less by as much.", "The remaining notes are on the crystal's structure and ground state.", "Pr is calculated as trivalent, with its 4f electrons held in the core, so their moment and levels are left out. Its PAW file is pslibrary's, regenerated with an added f projector that was set by agreement with VASP."], "structure": {"cell": {"a": 4.457, "b": 16.854, "c": 7.22}, "sites": [["Pr", "4c", 0, 0.3835, 0.25], ["Ni", "4c", 0, 0.7259, 0.25], ["In", "4a", 0, 0, 0], ["In", "4c", 0, 0.5761, 0.25], ["In", "8f", 0, 0.1895, 0.0484]], "relaxed_in": "r²SCAN", "starting_structure": "a calculated one from the Materials Project"}, "values": {"formation_energy_with_its_atom_put_in_its_element_eV": 0.63, "the_same_with_no_atom_moved_eV": 0.81, "element_as": "ferromagnetic fcc Ni (space group Fm-3m)", "change_of_net_moment_without_4f_moments_muB": 0.0}, "ground_state": {"method": "r²SCAN", "program": "our DFT code", "energy_above_hull_meV_per_atom": 0, "magnetic_order_without_4f_moments": "none"}, "notes_on_the_results": {"notes": ["Relaxing moves the nearest atoms: 7 In by between 0.26 Å inwards and 0.03 Å outwards.", "A learned potential (PET-OMat) gave DFT its first guess, and found no other low minimum by pushing the atoms around this vacancy."]}, "run_times": {"this_property": ["The learned potential PET-OMat, relaxations of a supercell with a vacancy (47 atoms, 1 defect position): 27 s on 16 vCPUs (AMD EPYC).", "Our DFT code, r²SCAN relaxation in a fixed cell, 2 runs (18 k-points, 4 steps): 31 s (48 atoms) and 48 s (47 atoms) on 16 vCPUs (AMD EPYC).", "Our DFT code, r²SCAN single point, 5 runs: from 46 s (12 atoms, 600 k-points) to 2.5 min (47 atoms, 150 k-points) on 16 vCPUs, summing to 6.5 min.", "Our DFT code, r²SCAN single point (12 atoms, 72 k-points): 14 s on 4 vCPUs (AMD EPYC).", "Together these used 2.2 vCPU-hours.", "Its runs, timed or not, include those on the perfect crystal, but not any shared ones behind its element's energy."]}}